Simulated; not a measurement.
{"film": "amorphous In–Ga–Zn oxide (In:Ga:Zn = 3:1:2)", "defect": "one added H", "method": "Plane-wave PAW DFT in VASP 6.6.1, with the potentials In_d, Ga_d_GW, Zn, O and H, at 450 eV, in a periodic amorphous cell of about 72 metal atoms, made self-consistent at the one k-point (¼, ¼, ¼). Each run begins with a rough one in PBEsol, which in a charged cell gives a BRMIX warning, as it starts from neutral atoms. Every run is a single point at a structure that r²SCAN relaxed in our DFT code, in a cell that a learned potential had quenched. A defect's structure is a minimum from a search about one site. It needn't be the lowest there, nor its charge the stable one. The cell has one defect for about 100 O, and a uniform background cancels any charge. Its O are matched to the perfect film's by the least movement, which also names any vacant site, and a distance from the defect is from the nearest of that site and its H. r²SCAN and LAK are meta-GGAs, and HSE06 is a screened hybrid. A shift is a core electron's binding energy, as XPS sees it, less its element's mean in the perfect cell. An initial-state shift has no hole, and is that of the depth of r²SCAN's 1s level, for the metals too. A shift with the hole comes from the cost in total energy of taking an electron from one atom's O 1s, In 3d, Ga 2p or Zn 2p shell and out of the cell, while the valence electrons relax, without spin, and the atoms and the other core electrons are held. That cost less the 1s level's depth is set against its mean over eight O, or two atoms of that metal, drawn at random from the perfect cell, and the difference is added to the initial-state shift. A defect's cell is aligned with the perfect one on the levels of the half of the atoms that lie furthest from the defect. The atoms described are any hydroxyl's O, the nearest metal to any H on metal and, where electrons are trapped, the nearby metal or pair of metals whose spheres gain most s electrons in r²SCAN. Beside an H, those must also match the metals that hold the electrons in our DFT code. If that leaves no O or no metal, the most changed one is added, which is that within 4 Å whose 1s level the defect moves most, up or down. In, Ga and Zn count as bonded to O within 2.65, 2.35 and 2.5 Å, and to H within 2.45, 2.2 and 2.25, and H to O within 1.3.", "film's_making": "The film is modelled by 7 cubic, periodic and stoichiometric cells of 168 atoms, with no surface and no hydrogen of their own. A learned potential cooled each from a melt, at 10 K/ps from 1,900 to 700 K, at no pressure. 1 more of this film's cells was dropped for beginning to crystallise. r²SCAN relaxed the cells to zero pressure, though a cube keeps a shear stress of about 1 GPa, and aged them: it put a vacancy (neutral, and +2) or a proton at each O, or a hydride beside each metal atom, relaxed, undid that and relaxed again, and kept any form that was over 0.04 eV lower with no O–O or metal–metal bond. A wider search can still find lower ones. A sputtered or ALD film isn't made so, and its structure may differ.", "known_errors": "An initial-state shift can have the wrong sign beside a defect: in our first 450 or so defects, r²SCAN's hole added 0.4 to 1.0 eV at a hydroxyl, and took 0.3 to 1.0 eV from a metal with trapped electrons, 0.2 ± 0.1 from a hydride's metal and 0.1 ± 0.2 from an O beside a vacancy. Beside a charged defect that was alone, with no free carriers, the shifts would be roughly 0.2 eV higher for each positive charge and lower for each negative one, which can be 100% of them, and that isn't added. The few drawn atoms leave the zero of the shifts with a hole unsure by about 0.04 eV, or 8% of a shift of 0.5 eV. In five defects' cells, a cutoff of 600 eV or four k-points moved r²SCAN's shifts by at most 0.01 eV, or 2% of their mean size. Between gases, such shifts were within about 5% of those of PySCF with all electrons, though each metal had only two or three gases. No larger cell was tried, and no second code has repeated a film.", "lab_check": "Against hydroxyls' measured O 1s shifts in eight crystalline hydroxides and oxyhydroxides, r²SCAN's were 14% (0.16 eV) off on average, mostly too small, which passes our bar of 25%. LAK's and HSE06's were 12% off. In amorphous InGaZnO₄, ZnGa₂O₄ and ZnAl₂O₄, seven separations of O 1s from a metal's line, less the same in that metal's own oxide, were 92% (0.23 eV) off in r²SCAN, which misses that bar, though the sources themselves scatter by 0.1 to 0.3 eV. The shifts of metal–metal bonds in GaSe and InSe had the right sign and were 33% too small, but are too few for a test. No shift at a vacancy or a hydride was checked.", "series": "XPS shifts: added H atoms in amorphous In–Ga–Zn oxide (In:Ga:Zn = 3:1:2)", "cell": {"name": "cell 7, site 76, from a later search", "atoms_with_no_defect": "In36 Ga12 Zn24 O96", "side_Å": 12.89, "film's_density_g/cm³": 6.19}, "charge": "+1", "hydrogen_is": "a hydroxyl", "atoms_within_4_Å_of_the_defect_or_described_below,_by_their_numbers_in_this_cell,_xyz_in_Å": "H 168: 0.00 0.00 0.00; O 139: -0.31 0.47 -0.79; O 117: -0.08 0.21 2.10; Zn 64: -2.16 0.09 -1.15; Zn 67: 0.01 2.48 -0.10; O 122: 2.45 -0.11 0.53; Zn 68: 0.95 0.82 -2.35; O 129: -1.30 -2.40 0.51; Zn 65: 1.76 0.91 2.02; Ga 46: 2.31 -1.95 0.63; O 83: -1.56 2.56 0.96; Ga 39: -1.16 1.61 2.48; In 31: -0.73 -1.79 2.55; O 144: 1.50 -2.71 -0.84; O 156: 1.17 2.73 -1.58; O 111: 1.34 2.80 1.39; Ga 45: -0.22 -3.36 -0.64; O 102: 1.21 -2.48 2.05; O 93: -2.11 -0.69 -2.98; O 152: 1.02 -0.78 -3.55; Ga 36: -3.09 -2.04 0.76; O 76: -3.69 -1.10 -0.68; O 150: -2.89 -1.22 2.37; O 91: -3.48 1.53 -1.05", "atoms": [{"line": "O 1s of atom 139", "is": "a hydroxyl's O", "neighbours_(and_how_many_O_each_metal_has)": "Zn at 1.92 Å (4 O), Zn at 2.03 Å (5 O), Zn at 2.15 Å (4 O); H at 0.973 Å", "from_the_defect_Å": 0.97, "in_the_perfect_film": "Zn at 1.89 Å (4 O), Zn at 1.97 Å (4 O), In at 2.35 Å (6 O), In at 2.40 Å (6 O)", "moved_from_there_Å": 1.94, "initial-state_shift_in_r²SCAN_eV": 0.96, "of_which_the_change_from_the_perfect_film_eV": 1.23, "shift_with_the_hole_eV": {"r²SCAN": 1.84, "LAK": 1.97, "HSE06": 1.85}}, {"line": "Zn 2p of atom 68", "is": "the most changed metal within 4 Å", "neighbours": "O at 2.00, 2.03, 2.07, 2.08 and 2.08 Å; nearest metal Zn at 2.95 Å", "from_the_defect_Å": 2.66, "in_the_perfect_film": "O at 1.89, 1.94, 1.97 and 2.16 Å; nearest metal In at 3.06 Å", "moved_from_there_Å": 0.39, "initial-state_shift_in_r²SCAN_eV": -0.24, "of_which_the_change_from_the_perfect_film_eV": -0.38, "shift_with_the_hole_eV": {"r²SCAN": -0.08, "LAK": -0.08, "HSE06": -0.07}}], "other_atoms_within_4_Å": {"columns": "the atom (and its neighbours), its distance from the defect in Å, its initial-state shift in r²SCAN, and the change in that from the perfect film, in eV", "rows": ["O 117 (InGaZn) 2.11 -0.18 0.32", "Zn 64 (4 O) 2.45 0.28 0.03", "Zn 67 (4 O) 2.48 0.32 -0.10", "O 122 (InGaZn) 2.51 0.15 0.01", "O 129 (InGa2) 2.78 0.23 0.12", "Zn 65 (4 O) 2.83 0.02 0.10", "Ga 46 (4 O) 3.09 0.11 0.09", "O 83 (InGaZn, was InGaZn2) 3.14 -0.03 -0.61", "Ga 39 (4 O) 3.18 0.05 0.01", "In 31 (6 O) 3.20 -0.44 0.04", "O 144 (InGa2) 3.21 0.23 0.10", "O 156 (In2Zn2) 3.36 -0.22 -0.26", "O 111 (In2Zn2) 3.40 0.15 -0.18", "Ga 45 (4 O) 3.42 -0.01 0.19", "O 102 (In2Ga) 3.44 -0.04 0.00", "O 93 (In3Zn, was In2GaZn) 3.72 0.15 0.60", "O 152 (In3Zn) 3.77 -0.19 -0.33", "Ga 36 (4 O) 3.78 0.00 0.01", "O 76 (In2GaZn) 3.91 0.12 0.02", "O 150 (In2Ga) 3.93 -0.23 0.06", "O 91 (In3Zn) 3.95 -0.18 0.03"]}, "initial-state_shifts_in_r²SCAN_of_the_cell's_95_O_other_than_a_hydroxyl's": {"mean_change_from_the_perfect_film_of_the_13_within_4_Å_eV": -0.01, "greatest_eV": {"here": 0.99, "at_the_same_sites_in_the_perfect_film": 0.93}, "number_over_+0.8_eV": {"here": 2, "at_the_same_sites_in_the_perfect_film": 1}}, "rough_addition_to_the_shifts_beside_the_defect_if_it_were_alone,_with_no_background_or_free_carriers,_as_a_point_charge_in_the_film's_calculated_static_permittivity_eV": 0.19, "mean_seconds_for_one_hole_on_16_vCPUs,_with_the_last_two_starting_from_r²SCAN's_orbitals": {"the start in PBEsol": 307, "r²SCAN": 441, "LAK": 488, "HSE06": 2804}, "run_times": ["r²SCAN ground state, with core levels and field gradients, in VASP, 2 runs (168 to 169 atoms): 721 to 734 s each on 16 vCPUs (AMD EPYC).", "single points with a core hole in r²SCAN, then LAK, then HSE06, in VASP, 2 runs (169 atoms): 3,868 to 4,217 s each on 16 vCPUs (AMD EPYC).", "LAK ground state, with core levels and field gradients, in VASP (169 atoms): 961 s on 16 vCPUs (AMD EPYC).", "HSE06 ground state, with core levels and field gradients, in VASP (169 atoms): 3,121 s on 16 vCPUs (AMD EPYC)."]}